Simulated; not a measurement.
{"formula": "TiSi2O6", "space_group": "C2/c", "property": "point defect", "of": {"defect": "F on O's site", "site": ["O", "8f", 0.1397, 0.2422, 0.2226]}, "method": {"name": "HSE06 supercell at one k-point, with the atoms held where r²SCAN left them after a search in PBEsol, and corrected for its size", "program": "VASP 6.6.1, with our DFT code for the band gap and the permittivities, and pydefect 0.10.1 for the correction"}, "notes": ["Charges from +1 to −1 were calculated, in a supercell of 72 atoms whose images lie 9.6 Å apart. There, at one mean-value k-point, away from Γ, VASP relaxed twelve defect structures with PBEsol, and then, with r²SCAN, the best at each charge that the defect held. A relaxation stops, often at its first step in the second functional, once it is predicted to gain under 4 meV more in the first or 8 meV in the second, and that gain is counted. One that runs out of steps may have up to 50 meV left. The size correction (after Kumagai and Oba) uses a static permittivity of 7.9 to 10.0 by axis. Of three sites it is on the one that is lowest at a charge of +1, by 0.31 and 0.85 eV in PBEsol. Its other charges were started only there, and on another site its levels may differ.", "Only the nearest neighbours are listed, so longer bonds may be left out.", "In such a compound of Ti, HSE06's gap may be too wide as well as too narrow, and the levels' depths err with it.", "The remaining notes are on the crystal's structure and ground state.", "In a wide-gap oxide of Ti, V, Nb, Ta, Mo or W, the gap in r²SCAN is typically 0 to 15% below the measured edge of absorption, by our tests."], "caution": "Some of these results are doubtful; see the notes after them.", "values": {"host_band_gap_eV": 5.21, "stable_charges": [1, 0], "further_charges_may_be_stable": true, "transition_levels": [{"charges": "+1/0", "above_valence_band_eV": 3.74, "below_conduction_band_eV": 1.47}]}, "structure": {"cell": {"a": 9.615, "b": 8.729, "c": 5.312, "beta": 109.93}, "sites": [["Ti", "4e", 0, 0.1083, 0.25], ["Si", "8f", 0.2017, 0.4164, 0.2499], ["O", "8f", 0.1166, 0.0697, 0.6332], ["O", "8f", 0.1397, 0.2422, 0.2226], ["O", "8f", 0.1419, 0.4931, 0.9574]], "relaxed_in": "r²SCAN", "starting_structure": "a calculated one from the Materials Project"}, "ground_state": {"method": "r²SCAN", "program": "our DFT code", "energy_above_hull_meV_per_atom": 24, "magnetic_order": "none"}, "notes_on_the_results": {"notes": ["VASP then ran HSE06 on two of the defect's structures and on the perfect cell, with the atoms held. Those are the states that were stable in r²SCAN or might become so, and the hybrid hasn't tested any other charge. The valence-band top is the perfect cell's highest level, moved by r²SCAN's step from its k-point to the true top, and the gap of 5.2 eV is HSE06's by our DFT code.", "As the Fermi level rises through the gap, the defect's charge goes from +1 to 0. (+1/0) lies 3.74 eV above the valence-band top and 1.47 eV below the conduction-band bottom. No negative state was found to be stable in the gap.", "Counting from the valence-band top, the study from r²SCAN's energies, in the same gap, has (+1/0) at 3.97 eV.", "At a charge of +1, it has 1 Si at 1.65 Å and 1 Ti at 2.17 Å, where O had 1 Si at 1.62 Å and 1 Ti at 1.82 Å. At a charge of 0, with one unpaired electron and 90% of the atoms' spin on one Ti, it has 1 Si at 1.63 Å and 1 Ti at 2.21 Å, where O had 1 Si at 1.62 Å and 1 Ti at 1.82 Å.", "At a charge of 0, HSE06 leaves a force of 0.8 eV/Å, net of any in the perfect cell, on an atom, so that state might gain up to some tenths of an eV by relaxing.", "At a charge of −1 the extra electrons spread widely from each of the search's usual starting structures that settled in PBEsol, whose conduction band lies too low. So four distorted starting structures were relaxed again at a k-point where that band lies 0.05 eV higher. None gave a settled structure with those electrons localised in the gap. A DX centre isn't ruled out."], "on_the_method": {"known_error": "Twenty donors' levels were 0.13 eV from measured ones on average, but the eight deeper than 0.1 eV were 0.3 off and the worst 1.2."}}, "run_times": {"this_property": ["Our DFT code, r²SCAN single point (18 atoms, 48 k-points): 3 s on 16 vCPUs (AMD EPYC).", "Our DFT code, HSE06 single point with band energies (18 atoms, 30 k-points, bands at 3 k-points): 72 s on 16 vCPUs (Intel Xeon).", "Our DFT code, r²SCAN single point with band energies (18 atoms, 96 k-points, bands at 4 k-points): 2 s on one H100 GPU.", "Our DFT code, r²SCAN DFPT Γ-point phonons, permittivity and Born charges with their ground state (18 atoms, 48 k-points, further k-points of its own for the field's response): 4 s on one H100 GPU.", "pydefect, finite-size charge corrections, 13 runs: 2 to 4 s each on 4 vCPUs (AMD EPYC), summing to 39 s.", "Its runs, timed or not, include those on the perfect crystal, and the semilocal search for the defect's structures."]}}